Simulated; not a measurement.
{"formula": "RaCrS2", "space_group": "P4/nmm", "property": "band gap", "method": {"name": "HSE06, without phonons or spin–orbit coupling", "program": "dft", "known_error": "In our tests on 44 magnetic insulators of 3d metals, HSE06 missed the measured gap, mostly an edge of absorption, by 0.7 eV on average, and was usually too wide."}, "notes": ["Whether the gap is direct is judged in the zone of the magnetic cell, which is twice as large as the crystal's primitive cell and folds its bands.", "HSE06 can open a false gap in a magnetic chalcogenide, pnictide or intermetallic compound of V, Cr, Fe, Co or Ni that is really a metal, or make a real gap far too wide: in one of our tests three times the measured one.", "HSE06 with spin–orbit coupling isn't set up here for magnets.", "Spin–orbit coupling, which is left out, may change this gap.", "The remaining notes are on the crystal's structure and ground state.", "Nearly all the compounds of Ra from which the hull is built are copies of like elements' compounds, so a missing competing phase is likelier than usual.", "r²SCAN+rVV10 can give a metal moments that are too large, or that the real one lacks, and can choose the wrong order."], "caution": "The crystal's structure or ground state is in some doubt; see the notes after the results.", "structure": {"origin_choice": 2, "cell": {"a": 4.655, "c": 9.243}, "sites": [["Ra", "2c", 0.25, 0.25, 0.3084], ["Cr", "2c", 0.25, 0.25, 0.9173], ["S", "2a", 0.75, 0.25, 0], ["S", "2c", 0.25, 0.25, 0.6545]], "relaxed_in": "r²SCAN+rVV10", "starting_structure": "a calculated one, made by putting other elements into a structure from the Materials Project or the Crystallography Open Database, with its cell estimated from like compounds, by learned potentials and a fit to DFT's volumes"}, "values": {"band_gap_eV": 1.16, "gap_type": "direct", "least_direct_gap_eV": 1.16, "band_gap_with_spin_orbit_eV": null}, "ground_state": {"method": "r²SCAN+rVV10", "program": "dft", "energy_above_hull_meV_per_atom": 0, "band_gap_eV": 0.0, "band_gap_with_spin_orbit_eV": 0.0, "magnetic_order": "antiferromagnetic", "kind_of_order_is_decided_in_this_method": false}, "notes_on_the_results": {"notes": ["The structure was relaxed as a metal's, since r²SCAN+rVV10 leaves it no gap.", "The remaining notes are on the crystal's structure and ground state.", "The magnetic order is undecided, since the lowest states are too close to rank with confidence.", "The Cr ions lie on a symmetry axis and, by a rough count from the net moment, may have their d level partly filled, and no run started from a Jahn–Teller distortion that alternates from ion to ion. So r²SCAN+rVV10 could have missed a gap that needs such a distortion, or an order of the orbitals or charges.", "The ground state's bands, in r²SCAN+rVV10, touch or overlap only slightly, and that functional can close a real gap."]}, "run_times": {"this_property": ["HSE06 single point with band energies (16 atoms, 18 k-points, bands at 6 k-points, spin-polarised): 54 s on 32 vCPUs (Intel Xeon)."]}}